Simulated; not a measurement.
{"formula": "La2Ir4Ga3Sb", "space_group": "P-4m2", "property": "plasma frequency and Fermi velocity", "method": {"name": "r²SCAN", "program": "The DFT code and BoltzTraP2 26.3.1", "known_error": "In our tests on 28 metals, its plasma frequencies missed the measured ones by 13% in the median and were mostly too high, most of all in the magnets Fe and FeSn, at 1.7 and 2.6 times the measured."}, "notes": ["BoltzTraP2 interpolated the bands from 270 irreducible k-points. The sums over the Fermi surface are at 300 K, without spin–orbit coupling. The plasma frequency is Drude's, unscreened. All electrons are taken to have one mean free path λ, which isn't calculated. Correlations that make electrons heavier are left out."], "values": {"plasma_frequency_eV": 3.46, "rms_fermi_velocity_1e5_m_per_s": 4.56, "resistivity_times_mean_free_path_1e-16_ohm_m2": 20.8, "lowest_plasma_frequency_eV": 1.95, "highest_plasma_frequency_eV": 4.01, "resistivity_times_mean_free_path_along_best_axis_1e-16_ohm_m2": 15.9, "resistivity_times_mean_free_path_along_worst_axis_1e-16_ohm_m2": 53.1}, "structure": {"cell": {"a": 4.407, "c": 10.12}, "sites": [["La", "2g", 0, 0.5, 0.2352], ["Ir", "1a", 0, 0, 0], ["Ir", "1b", 0.5, 0.5, 0], ["Ir", "2g", 0, 0.5, 0.6338], ["Ga", "1c", 0.5, 0.5, 0.5], ["Ga", "2g", 0, 0.5, 0.8786], ["Sb", "1d", 0, 0, 0.5]], "relaxed_in": "r²SCAN", "starting_structure": "a calculated one from the Alexandria database"}, "ground_state": {"method": "r²SCAN", "program": "dft", "energy_above_hull_meV_per_atom": 44, "magnetic_order": "none"}, "notes_on_the_results": {"notes": ["The plasma frequency is 4.01 eV in the ab plane and 1.95 along c, with a root mean square of 3.46. On their own k-mesh, these sums have 0.43 states per eV and atom at the Fermi level.", "The resistivity times λ is 15.9 × 10⁻¹⁶ Ω m² in the ab plane and 53.1 along c, with a harmonic mean of 20.8."]}, "run_times": {"this_property": ["r²SCAN single point with band energies (10 atoms, 256 k-points, bands at 50 k-points): 26 s on 4 vCPUs (AMD EPYC).", "r²SCAN single point with band energies, 4 runs (10 atoms, 256 k-points): from 16 s (bands at 115 k-points) to 39 s (bands at 320 k-points) on 16 vCPUs (AMD EPYC), summing to 1.9 min.", "BoltzTraP2, band interpolation and Boltzmann transport, 3 runs (10 atoms, 9 bands): from 3 s (50 irreducible k-points) to 4 s (270 irreducible k-points) on 4 vCPUs (Intel Xeon), summing to 10 s.", "Together these used 33 vCPU-minutes."]}}